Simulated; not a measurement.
{"formula": "FeSbSe", "space_group": "P2_1/c", "property": "electric field gradients and quadrupole couplings", "method": {"name": "r²SCAN", "program": "dft", "known_error": "In our tests on 74 crystals, 83 quadrupole couplings of various elements lay typically 10% from the measured ones, and within 25% four times in five, though small ones can be far off."}, "notes": ["The gradients are for atoms at rest. Vzz is the tensor's principal value of largest size. A coupling is the size of eQVzz/h, for the isotope's tabulated quadrupole moment Q (Stone, IAEA, INDC(NDS)-0833, 2021).", "Spin–orbit coupling is left out, which can move the gradients at and beside Sb. In our tests it moved some heavy elements' by next to nothing, and Bi's in Bi₂Se₃ by over half."], "caution": "The crystal's structure or ground state is in some doubt; see the notes after the results.", "structure": {"cell": {"a": 6.205, "b": 6.099, "c": 6.21, "beta": 113.35}, "sites": [["Fe", "4e", 0.2095, 0.0088, 0.2019], ["Sb", "4e", 0.357, 0.6379, 0.1249], ["Se", "4e", 0.1461, 0.1377, 0.8277]], "relaxed_in": "r²SCAN", "starting_structure": "a calculated one from the Materials Project"}, "values": {"sites": {"Fe": {"Vzz_1e21_V_per_m2": -4.82, "asymmetry": 0.21}, "Sb": {"Vzz_1e21_V_per_m2": 34.1, "asymmetry": 0.28, "Vzz_axis": "towards a neighbouring Se", "isotope": "121Sb", "quadrupole_coupling_size_MHz": 448, "highest_NQR_line_MHz": 132}, "Se": {"Vzz_1e21_V_per_m2": -9.17, "asymmetry": 0.26}}}, "ground_state": {"method": "r²SCAN", "program": "dft", "energy_above_hull_meV_per_atom": 137, "magnetic_order": "none"}, "notes_on_the_results": {"notes": ["By Löwdin's projections, Sb's p orbital along the axis of Vzz holds 0.86 electrons, and the two across it 1.17 each on average. These counts move charge from anions to cations, so they compare only between sites with like neighbours, and to about 0.03 electron. They can explain a change of tens of percent in a gradient, but no smaller one.", "The remaining notes are on the crystal's structure and ground state.", "Without spin–orbit coupling, a narrow gap in r²SCAN of a compound of Sb, Te, Hg or Tl can be too wide as well as too narrow."]}, "run_times": {"this_property": ["r²SCAN single point with electric field gradients (12 atoms, 180 k-points): 35 s on 4 vCPUs (Intel Xeon).", "r²SCAN single point (12 atoms, 180 k-points): 55 s on 4 vCPUs (Intel Xeon).", "Together these used 6.0 vCPU-minutes."]}}